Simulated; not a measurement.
{"formula": "SrP3", "space_group": "C2/m", "property": "point defect", "of": {"defect": "Ge on P's site", "site": ["P", "4i", 0.4154, 0, 0.1338]}, "method": {"name": "HSE06 supercell at one k-point, with the atoms held where r²SCAN left them after a search in PBEsol, and corrected for its size", "program": "VASP 6.6.1, with our DFT code for the band gap and the permittivities, and pydefect 0.10.1 for the correction"}, "notes": ["Only the nearest neighbours are listed, so longer bonds may be left out.", "A shallow level's depth isn't the hybrid's own, since the model takes its mass and permittivity from the study in r²SCAN."], "caution": "Some of these results are doubtful; see the notes after them.", "values": {"host_band_gap_eV": 0.97, "stable_charges": [0, -1], "transition_levels": [{"charges": "0/-1", "above_valence_band_eV": 0.04, "below_conduction_band_eV": 0.93, "kind": "shallow acceptor"}]}, "structure": {"cell": {"a": 11.533, "b": 7.442, "c": 8.612, "beta": 103.82}, "sites": [["Sr", "4i", 0.0423, 0, 0.2401], ["Sr", "4i", 0.2933, 0, 0.7234], ["P", "4i", 0.3275, 0, 0.3396], ["P", "4i", 0.4154, 0, 0.1338], ["P", "8j", 0.0976, 0.263, 0.5235], ["P", "8j", 0.1513, 0.2476, 0.987]], "relaxed_in": "r²SCAN", "starting_structure": "a calculated one from the Materials Project"}, "ground_state": {"method": "r²SCAN", "program": "our DFT code", "energy_above_hull_meV_per_atom": 0, "magnetic_order": "none"}, "notes_on_the_results": {"notes": ["Charges from +1 to −1 were calculated, in a supercell of 48 atoms whose images lie 9.9 Å apart. There, at one mean-value k-point, away from Γ, VASP relaxed ten defect structures with PBEsol, and then, with r²SCAN, the best at each charge that the defect held. A relaxation stops, often at its first step in the second functional, once it is predicted to gain under 4 meV more in the first or 8 meV in the second, and that gain is counted. One that runs out of steps may have up to 50 meV left. The size correction (after Kumagai and Oba) uses a static permittivity of 12.3 to 17.6 by axis. Of three sites it is on the one that is lowest at a charge of −1, by 0.13 and 0.51 eV in PBEsol. Its other charges were started only there, and on another site its levels may differ. Of the four sites that P has, only three were calculated.", "VASP then ran HSE06 on two of the defect's structures and on the perfect cell, with the atoms held. Those are the states that were stable in r²SCAN or might become so, and the hybrid hasn't tested any other charge. The valence-band top is the perfect cell's highest level, moved by r²SCAN's step from its k-point to the true top, and the gap of 1.0 eV is HSE06's by our DFT code.", "As the Fermi level rises through the gap, the defect's charge goes from 0 to −1. (0/−1) is shallow: no deeper state of its hole was found, and a hydrogen-like model with a calculated band mass of 0.54 free-electron masses binds it by roughly 0.035 eV. No positive state was found to be stable in the gap.", "Counting from the valence-band top, the study from r²SCAN's energies, in the same gap, has (0/−1) shallow, about 0.035 eV from the valence-band top by a hydrogen-like model.", "At a charge of −1, it has 3 P at 2.38 Å, where P had 3 P at 2.20 to 2.24 Å.", "In HSE06 some of the charge is in a band at a charge of 0, so that state is left out.", "These further numbers aren't settled. A state at a charge of 0 isn't counted, since some of the charge is in a band. If it is counted, then by HSE06's own states, at 0 and −1, (0/−1) lies 0.24 eV above the valence-band top. The energy of so spread a hole depends on the cell. At its one k-point, the perfect crystal's highest filled level lies 0.15 eV below the valence-band top, and the hole gains up to 0.12 eV by exchange with itself.", "The remaining notes are on the crystal's structure and ground state.", "At its size, the gap in r²SCAN is typically 20 to 40% too narrow, by our tests, and can be under half the real one."], "on_the_method": {"known_error": "Only two deep acceptors' levels were checked, which were 0.06 and 0.13 eV deeper than measured."}}, "run_times": {"this_property": ["Our DFT code, r²SCAN single point (16 atoms, 30 k-points): 11 s on 4 vCPUs (AMD EPYC).", "Our DFT code, HSE06 single point with band energies (16 atoms, 48 k-points, bands at 3 k-points): 2.3 min on 16 vCPUs (Intel Xeon).", "Our DFT code, r²SCAN single point with band energies (16 atoms, 75 k-points, bands at 4 k-points): 8 s on 4 vCPUs (AMD EPYC).", "Our DFT code, r²SCAN DFPT Γ-point phonons, permittivity and Born charges with their ground state (16 atoms, 128 k-points, further k-points of its own for the field's response): 3.6 min on 16 vCPUs (AMD EPYC).", "pydefect, finite-size charge corrections, 10 runs: 2 to 3 s each on 4 vCPUs (AMD EPYC), summing to 21 s.", "Its runs, timed or not, include those on the perfect crystal, and the semilocal search for the defect's structures."]}}